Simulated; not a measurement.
{"formula": "Pd2AgGa2", "space_group": "P4/mbm", "property": "Bader charges", "method": {"name": "r²SCAN, with Bader's analysis of the density", "program": "our DFT code", "known_error": "In our tests on over 100 crystals, our DFT code's and VASP's mean charges of an element differed by 0.01 e in the median, and by about 0.3 e at most, in perchlorates, where our DFT code's match a calculation with all the electrons."}, "notes": ["A Bader charge is not an oxidation state: in a salt it's usually smaller, and in an alloy it also counts how the atoms share the space.", "Our own script averages the atoms' charges, and gives any maximum of the density on a bond between two like atoms of a non-metal or metalloid to those atoms.", "Electrons between the atoms, as in an electride, count as an atom's unless the density has a maximum there."], "structure": {"cell": {"a": 7.215, "c": 2.956}, "sites": [["Pd", "4g", 0.1521, 0.6521, 0], ["Ag", "2b", 0, 0, 0.5], ["Ga", "4h", 0.3563, 0.8563, 0.5]], "relaxed_in": "r²SCAN", "starting_structure": "a calculated one from the Alexandria database"}, "values": {"mean_charges_e": {"Pd": -0.53, "Ag": 0.04, "Ga": 0.51}, "mean_basin_volumes_Å3": {"Pd": 17.3, "Ag": 17.6, "Ga": 12.4}}, "ground_state": {"method": "r²SCAN", "program": "our DFT code", "energy_above_hull_meV_per_atom": 50, "magnetic_order": "none"}, "run_times": {"this_property": ["Our DFT code, r²SCAN single point with Bader charges (10 atoms, 550 k-points): 26 s on 4 vCPUs (AMD EPYC)."]}}